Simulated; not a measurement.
{"formula": "AlN", "space_group": "Fm-3m", "property": "point defect", "of": {"defect": "S on N's site"}, "method": {"name": "HSE06 supercell at one k-point, with the atoms held where r²SCAN left them after a search in PBEsol, and corrected for its size", "program": "VASP 6.6.1, with our DFT code for the band gap and the permittivities, and pydefect 0.10.1 for the correction", "known_error": "Twenty donors' levels were 0.13 eV from measured ones on average, but the eight deeper than 0.1 eV were 0.3 off and the worst 1.2."}, "notes": ["Each charge's spin was chosen at a k-point that splits degenerate levels, and in PBEsol unless another came close there, so a higher one may be the true one. Only the nearest neighbours are listed, so longer bonds may be left out.", "The remaining notes are on the crystal's structure and ground state.", "A real form can lie above another if it is made at high pressure or temperature. DFT can also misrank two forms, as r²SCAN puts rutile above anatase, and hcp Co above bcc.", "The gap in r²SCAN is typically 20 to 30% too narrow, by our tests."], "caution": "Some of these results are doubtful; see the notes after them.", "values": {"host_band_gap_eV": 6.06, "stable_charges": [1, 0, -1], "transition_levels": [{"charges": "+1/0", "above_valence_band_eV": 5.31, "below_conduction_band_eV": 0.75}, {"charges": "0/-1", "above_valence_band_eV": 5.77, "below_conduction_band_eV": 0.29}]}, "structure": {"cell": {"a": 4.038}, "sites": [["Al", "4a", 0, 0, 0], ["N", "4b", 0.5, 0.5, 0.5]], "relaxed_in": "r²SCAN", "starting_structure": "a calculated one from the Materials Project"}, "ground_state": {"method": "r²SCAN", "program": "our DFT code", "energy_above_hull_meV_per_atom": 169, "magnetic_order": "none"}, "notes_on_the_results": {"notes": ["Charges from +1 to −3 were calculated, in a supercell of 78 atoms whose images lie 9.5 Å apart. There, at one mean-value k-point, away from Γ, VASP relaxed 18 defect structures with PBEsol, and then, with r²SCAN, the best at each charge that the defect held. A relaxation stops, often at its first step in the second functional, once it is predicted to gain under 4 meV more in the first or 8 meV in the second, and that gain is counted. One that runs out of steps may have up to 50 meV left. The size correction (after Kumagai and Oba) uses a static permittivity of 17.9.", "VASP then ran HSE06 on four of the defect's structures and on the perfect cell, with the atoms held. Those are the states that were stable in r²SCAN or might become so, and the hybrid hasn't tested any other charge. The valence-band top is the perfect cell's highest level, moved by r²SCAN's step from its k-point to the true top, and the gap of 6.1 eV is HSE06's by our DFT code.", "As the Fermi level rises through the gap, the defect's charge goes from +1 to 0, then −1. (+1/0) lies 5.31 eV above the valence-band top and 0.75 eV below the conduction-band bottom. (0/−1) lies 5.77 eV above the valence-band top and 0.29 eV below the conduction-band bottom.", "Counting from the valence-band top, the study from r²SCAN's energies, in the same gap, has (+1/0) at 5.52 eV; (0/−1) at 5.97 eV.", "At a charge of +1, it has 6 Al at 2.21 Å, where N had 6 Al at 2.02 Å. At a charge of 0, with one unpaired electron and 39% of the atoms' spin on two Al, it has 6 Al at 2.20 Å, where N had 6 Al at 2.02 Å. At a charge of −1, with two unpaired electrons and 62% of the atoms' spin on six Al, it has 6 Al at 2.20 Å, where N had 6 Al at 2.02 Å.", "HSE06 often makes so wide a gap too narrow, by a few tenths of an eV or, in the widest, by over 2 eV, so levels may lie further from one edge or both than is given, and one just inside the true gap may be missed.", "The remaining notes are on the crystal's structure and ground state.", "The crystal lies 169 meV per atom above another structure of this formula, a measured one (COD 9008860) in space group P6_3mc."]}, "run_times": {"this_property": ["Our DFT code, r²SCAN single point (2 atoms, 8×8×8 k-mesh): 4 s on 4 vCPUs (Intel Xeon).", "Our DFT code, HSE06 single point with band energies (2 atoms, 7×7×7 k-mesh, bands at 1 k-point): 4 s on 16 vCPUs (AMD EPYC).", "Our DFT code, r²SCAN single point with band energies (2 atoms, 10×10×10 k-mesh, bands at 4 k-points): 2 s on 4 vCPUs (AMD EPYC).", "Our DFT code, r²SCAN DFPT Γ-point phonons, permittivity and Born charges with their ground state (2 atoms, 8×8×8 k-mesh, further k-points of its own for the field's response): 5 s on 4 vCPUs (AMD EPYC).", "pydefect, finite-size charge corrections, 27 runs: 2 to 3 s each on 4 vCPUs, summing to 65 s.", "Its runs, timed or not, include those on the perfect crystal, and the semilocal search for the defect's structures."]}}